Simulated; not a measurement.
{"title": "SnCl₄(g) → SnCl₃* + Cl*, at the two atoms of one dimer (bare Si and bare Si) on otherwise H-covered Si(001)-2×1", "sort": "dissociative adsorption", "process": "epitaxy on Si from the vapour, or its doping, pretreatment or contamination", "equation": "SnCl₄(g) → SnCl₃* + Cl*", "surface": "H-covered Si(001)-2×1: rows of dimers, eight to a cell. Each dangling bond bears H, except at the reacting site. The site is the two atoms of one dimer (Si and Si), which are bare. What it costs to uncover a site isn't counted. In the equation, * marks a group on the surface.", "molecules": ["tin tetrachloride"], "series": [{"series": "dissociative adsorption, as the reaction changes (crystal: Si; face: (001)-2×1; cover of the other sites: H; at the two atoms of one dimer (bare Si and bare Si))", "what_changes": "the reaction", "here": "SnCl₄(g) → SnCl₃* + Cl*"}, {"series": "dissociative adsorption, as the crystal changes (reaction: SnCl₄(g) → SnCl₃* + Cl*; face: (001)-2×1; cover of the other sites: H; site: the two atoms of one dimer)", "what_changes": "the crystal", "here": "Si, at the two atoms of one dimer (bare Si and bare Si)"}, {"series": "dissociative adsorption, as the face changes (reaction: SnCl₄(g) → SnCl₃* + Cl*; crystal: Si; cover of the other sites: H)", "what_changes": "the face", "here": "(001)-2×1, at the two atoms of one dimer (bare Si and bare Si)"}, {"series": "dissociative adsorption, as the cover of the other sites changes (reaction: SnCl₄(g) → SnCl₃* + Cl*; crystal: Si; face: (001)-2×1; at the two atoms of one dimer (bare Si and bare Si))", "what_changes": "the cover of the other sites", "here": "H"}, {"series": "dissociative adsorption, as the site changes (reaction: SnCl₄(g) → SnCl₃* + Cl*; crystal: Si; face: (001)-2×1; cover of the other sites: H)", "what_changes": "the site", "here": "at the two atoms of one dimer (bare Si and bare Si)"}, {"series": "dissociative adsorption, as the site's atoms change (reaction: SnCl₄(g) → SnCl₃* + Cl*; crystal: Si; face: (001)-2×1; cover of the other sites: H; site: the two atoms of one dimer)", "what_changes": "the site's atoms", "here": "at the two atoms of one dimer (bare Si and bare Si)"}], "method": {"slab": "The slab has 7 atomic layers, and was built at the bulk's r²SCAN+rVV10 lattice constants. Its lowest two layers are held, as is the underside's ending of H. The top's reconstruction and cover were chosen, and weren't tested against others. For this record DFT relaxed all but the 64 held atoms of the slab's 158 (Si₁₁₂H₄₆), in a periodic cell of 15.37 by 15.37 Å at 90° (2.36 nm²) that is 27.5 Å high.", "dft": "Plane-wave PAW DFT in our DFT code, with a cutoff of 510 eV (around which the plane waves fade out), the single k-point (0.25, 0.25), Gaussian smearing of 0.02 eV and a dipole correction. Each gas is one molecule in a box, at the same cutoff. Structures were converged on r²SCAN+rVV10's own forces, to 0.03 eV/Å unless a doubt says otherwise, by our optimiser, in which a learned potential only chooses the next point. Each energy is then a single point with a search for lower electronic states, magnetic ones included. The values in HSE06-D3(BJ), rev-vdW-DF2 and RPBE are such single points on r²SCAN+rVV10's structures, and not those methods' own minima or saddles. RPBE has no dispersion term, so can put a state that dispersion binds, as it does a large adsorbed molecule, far too high.", "search": "Paths were searched with the potential PET-MAD (PET-MAD-S 1.6, learned from r²SCAN without spin), with D3(BJ) added. From 2 choices of reacting atoms it relaxed 96 poses with the bonds half made, tried to climb from 2 of them to saddles, and drove the bonds from 10 other starts, and found 9 paths, repeats included. One of the lowest paths was then tried in DFT. A lower path, or another reaction altogether, may exist. Any barrier between the gas and the path's start wasn't searched for in DFT.", "clusters": "A value “on a cluster” is the slab's in HSE06-D3(BJ), plus the named method's less HSE06-D3(BJ)'s on H12Cl4Si9Sn, which is cut from each structure around the reacting atoms, with H on its 12 cut bonds. A gas is its own cluster. Those runs are our DFT code's, all-electron and scalar-relativistic, with the functionals in x2c-TZVPPall with added diffuse functions, and with no counterpoise correction. Whatever the cluster leaves out, such as most of a molecule's binding by dispersion, stays the hybrid's. As a test of the cut, the change from r²SCAN+rVV10 to HSE06-D3(BJ) in the reaction energy differs by 0.14 eV between cluster and slab, or 4% of that value.", "zero_point_terms": "They are harmonic, from the vibrations of 11 atoms at and around the reacting bonds, with all the others held. Each is for r²SCAN+rVV10's own states, and needn't suit a method whose value is between others."}, "known_errors": ["This sort of step missed our check against measurements. Against 3 measured activation energies of hydrides' and HCl's sticking on Si(001) and Ge(001), with zero-point terms added and the lowest of our mechanisms for each, r²SCAN+rVV10 was off by 0.33 eV on average (98% of their mean size), and too low in each. On the same structures the error was 0.26 eV (77%) in HSE06-D3(BJ), 0.21 eV (62%) in rev-vdW-DF2, 0.19 eV (57%) in RPBE. An apparent activation energy of sticking is only a rough measure of the saddle's energy from the gas.", "In 94 random steps of this kind, a second search with two to four times the tries found a path more than 0.1 eV lower, or one with no barrier, in 6, where barriers averaged 1.0 eV. Six slower ones hadn't ended, and neither search can find a mechanism that wasn't among its routes.", "On our structures, mostly of non-metals, VASP's single points repeated 133 of r²SCAN+rVV10's barriers to 0.008 eV on average (1% of their mean size), and 159 reaction energies to 0.012 eV (1%). A finer k-mesh moved such values by under 0.01 eV on average (under 1%), and by 0.17 eV at most.", "Energies are electronic ones, extrapolated to no smearing, with no zero-point, thermal or entropy terms and no spin–orbit coupling. They hold for this slab and coverage, and the slab's size wasn't varied for this case."], "reacting_bonds": {"site_and_mechanism": "SnCl₃ goes to a surface Si atom and Cl to the other", "bonds_to_form": ["Sn159–Si12", "Cl160–Si11"], "bonds_to_break": ["Sn159–Cl160"]}, "outcome": "No barrier was found along this path. DFT followed it downhill to the reacted state. It starts 0.42 eV below the reactants apart, with the gas's nearest atom 3.1 Å from one of the surface's.", "values": [{"quantity": "barrier from the path's start to its end", "definition": "No saddle was found, in r²SCAN+rVV10. The other methods didn't test that.", "eV": {"r²SCAN+rVV10": 0.0}}, {"quantity": "reaction energy", "definition": "The energy of the path's end less that of the reactants apart. It's negative where the step releases energy. The product is the minimum in which this path ends, and may not be the lowest.", "eV": {"r²SCAN+rVV10": -3.36, "HSE06-D3(BJ)": -3.63, "rev-vdW-DF2": -3.2, "RPBE": -2.22, "ωB97M-V on a cluster": -3.55}, "agreement": "The slab's 3 methods with dispersion agree on the sign, and span 0.43 eV, or 13% of r²SCAN+rVV10's value. RPBE, without dispersion, has the same sign as r²SCAN+rVV10.", "zero_point_term_to_add_eV": {"r²SCAN+rVV10": 0.04}}], "notes": ["HSE06-D3(BJ)'s values, and those on a cluster that build on them, are less sure, since the program warned of the surface before the step (dispersion reference change)."], "states": {"about": "All of these are r²SCAN+rVV10's, unless a key names another method. An atom's number is its place in the cell, and a bonded neighbour is any atom within about 1.3 times the sum of the covalent radii, which at a saddle can be a mere contact. Energies count from the surface before the step, with any arriving gas far away. Bader's charges are left out where their basins were doubtful, and on a slab with covalent bonds between like atoms, where their signs can mislead. Löwdin's are on another scale, and are too positive by the electrons that their orbitals miss, as their mean shows. A slab's gap and edges are those of the whole thin slab at its k-points, surface states and underside included, so they aren't the material's own. Those points omit Γ, so they can overstate even the slab's gap, and serve only to compare states. Where a molecule has no bound empty level, its LUMO is a state of its box. The dipole is the whole cell's, and is positive where its positive end is on top.", "in_order": [{"state": "the surface before the step", "is": "a minimum", "bonded_neighbours_Å": {"Si11": "Si12 2.30, Si23 2.38, Si27 2.38", "Si12": "Si11 2.30, Si28 2.33, Si24 2.33"}, "loewdin_charges_e": {"Si11": -0.14, "Si12": 0.22, "mean of all atoms": 0.04}, "gap_eV": {"r²SCAN+rVV10": 1.17, "HSE06-D3(BJ)": 1.56}, "band_edges_from_the_vacuum_eV": {"r²SCAN+rVV10": {"highest_filled": -5.15, "lowest_empty": -3.97}, "HSE06-D3(BJ)": {"highest_filled": -5.33, "lowest_empty": -3.77}}, "dipole_e_Å": 0.14}, {"state": "the arriving gas", "is": "a molecule of SnCl₄", "lengths_Å": {"Sn159–Cl160": 2.29}, "bonded_neighbours_Å": {"Sn159": "Cl160 2.29, Cl163 2.30, Cl161 2.30, Cl162 2.30", "Cl160": "Sn159 2.29"}, "loewdin_charges_e": {"Sn159": 1.33, "Cl160": -0.27, "mean of all atoms": 0.05}, "homo_lumo_gap_eV": {"r²SCAN+rVV10": 4.75, "HSE06-D3(BJ)": 5.72}}, {"state": "the path's start", "is": "no minimum, but the point from which DFT's free relaxation began, as the potential's search placed it", "energy_eV": -0.42, "lengths_Å": {"Sn159–Si12": 3.79, "Cl160–Si11": 4.32, "Sn159–Cl160": 2.31}}, {"state": "the path's end", "is": "a minimum", "energy_eV": -3.36, "lengths_Å": {"Sn159–Si12": 2.58, "Cl160–Si11": 2.07, "Sn159–Cl160": 4.3}, "bonded_neighbours_Å": {"Si11": "Cl160 2.07, Si23 2.35, Si27 2.35, Si12 2.41", "Si12": "Si24 2.35, Si28 2.35, Si11 2.41, Sn159 2.58", "Sn159": "Cl163 2.33, Cl161 2.35, Cl162 2.35, Si12 2.58", "Cl160": "Si11 2.07"}, "loewdin_charges_e": {"Si11": 0.39, "Si12": -0.05, "Sn159": 1.02, "Cl160": -0.22, "mean of all atoms": 0.04}, "gap_eV": {"r²SCAN+rVV10": 1.93, "HSE06-D3(BJ)": 2.38}, "dipole_e_Å": -0.44}]}, "structures": {"about": "Positions in Å of the reacting groups and the atoms that hold them, with the vacuum along +z. The slab is periodic in its plane, so two bonded atoms may be printed a cell apart. The minima and saddles are r²SCAN+rVV10's.", "the path's start": "Si11 8.74 7.69 14.57; Si12 10.96 7.69 15.23; Si23 7.79 5.72 13.77; Si24 11.43 5.82 13.83; Si27 7.79 9.66 13.78; Si28 11.42 9.57 13.83; Sn159 11.36 8.26 18.96; Cl160 9.53 9.55 18.39; Cl161 11.01 5.99 18.75; Cl162 13.34 9.03 18.06; Cl163 11.60 8.57 21.24", "the path's end": "Si11 8.36 7.69 14.94; Si12 10.78 7.69 14.88; Si23 7.78 5.74 13.75; Si24 11.43 5.73 13.75; Si27 7.78 9.63 13.75; Si28 11.43 9.64 13.75; Sn159 11.93 7.70 17.18; Cl160 7.65 7.68 16.89; Cl161 13.38 5.86 17.38; Cl162 13.40 9.53 17.32; Cl163 10.76 7.75 19.19"}, "run_times": ["relaxations with the learned potential PET-MAD and D3(BJ) (158 atoms): 36 s on 8 vCPUs (Intel Xeon).", "search for the step's paths with the learned potential PET-MAD and D3(BJ) (163 atoms): 2,149 s on 16 vCPUs (AMD EPYC).", "r²SCAN+rVV10 relaxation in our DFT code, with the learned potential PET-MAD choosing the steps, 2 runs (158 to 163 atoms): 67 to 160 s each on 16 vCPUs (AMD EPYC, Intel Xeon).", "r²SCAN+rVV10 single point in our DFT code, with a search for lower electronic states, 4 runs (158 to 163 atoms): 171 to 274 s each on 16 vCPUs (AMD EPYC).", "r²SCAN+rVV10 relaxation of a molecule in our DFT code, with the learned potential PET-MAD choosing the steps (5 atoms): 12 s on 8 vCPUs (AMD EPYC).", "r²SCAN+rVV10 single point of a molecule in our DFT code, with a search for lower electronic states (5 atoms): 16 s on 8 vCPUs (AMD EPYC).", "r²SCAN+rVV10 search for saddles and their ends in our DFT code, with the learned potential PET-MAD choosing the steps (163 atoms): 565 s on 16 vCPUs (AMD EPYC).", "rev-vdW-DF2 single point of a molecule in our DFT code, with a search for lower electronic states (5 atoms): 15 s on 8 vCPUs (AMD EPYC).", "RPBE single point of a molecule in our DFT code, with a search for lower electronic states (5 atoms): 8 s on 8 vCPUs (AMD EPYC).", "HSE06-D3(BJ) single point of a molecule in our DFT code, with a search for lower electronic states (5 atoms): 21 s on 8 vCPUs (AMD EPYC).", "rev-vdW-DF2 single point in our DFT code, with a search for lower electronic states (158 atoms): 67 s on 16 vCPUs (AMD EPYC).", "RPBE single point in our DFT code, with a search for lower electronic states (158 atoms): 57 s on 16 vCPUs (AMD EPYC).", "HSE06-D3(BJ) single point in our DFT code, with a search for lower electronic states (158 atoms): 22 s on one H200.", "rev-vdW-DF2 single points on 2 structures in our DFT code, with a search for lower electronic states (163 atoms): 197 s on 16 vCPUs (AMD EPYC).", "RPBE single points on 2 structures in our DFT code, with a search for lower electronic states (163 atoms): 153 s on 16 vCPUs (AMD EPYC).", "HSE06-D3(BJ) single points on 2 structures in our DFT code, with a search for lower electronic states (163 atoms): 47 s on one H200.", "r²SCAN+rVV10 force constants by finite differences in our DFT code, 3 runs (158 to 163 atoms): 352 to 1,605 s each on 16 vCPUs (AMD EPYC, Intel Xeon).", "r²SCAN+rVV10 force constants by finite differences in our DFT code (5 atoms): 138 s on 8 vCPUs (AMD EPYC).", "single points of a molecule or a capped cluster in HSE06-D3(BJ), ωB97M-V, r²SCAN+rVV10, in a triple-zeta basis, in our DFT code, 4 runs (5 to 26 atoms): 7 to 83 s each on 8 vCPUs (AMD EPYC, Intel Xeon)."]}